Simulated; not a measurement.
{"formula": "GaSnSbO6", "space_group": "P-31c", "property": "orbital make-up of the electronic states", "method": {"name": "r²SCAN, with Löwdin's projections of the states", "program": "our DFT code", "known_error": "In our tests on 61 crystals, our DFT code and VASP agreed within 0.05 eV on a centre and 1 point on a share nine times in ten, but another choice of orbitals often changes a share by 10 to 60% of itself, and typically moves a centre by 0.1 eV, or by 0.3 for an early metal's d and 0.7 for a metal's p."}, "notes": ["Our DFT code projects the states on free atoms' orbitals, made orthogonal by Löwdin's method, and our own script averages over energy, so counts and shares are approximate.", "A shell's centre is the mean energy of the middle 80% of its filled states, over all its element's atoms, and its marks are the means around their 10% and 90% points. Its count includes its share of the bonds, so a formally empty shell has one too.", "What a shell has below the lowest energy that is counted, as in the 2s bands of N, O and F, is left out, so its count can be short.", "Energies are from the valence-band top, and states are counted down to −12 eV, or −17 for Ga 4s, Sn 5s and Sb 5s. A shell may have gaps between its marks, so its centre is a mean and needn't be a level. Weight in a distant band can pull a mark far out, and the centre too.", "The shares of the highest filled and the lowest empty state are means over any states that are degenerate with them. Those within 0.3 eV can differ, since a flatter band nearby can outweigh that state.", "The rest of the states lies in shells that aren't named, such as most elements' outer s, or in no orbital, as between the atoms.", "These states are calculated without spin–orbit coupling, which would split Sb 5p and Sn 5p.", "The remaining notes are on the crystal's structure and ground state.", "The gap of an oxide of Zn, Cd, In or tetravalent Sn in r²SCAN is often half the real one."], "values": {"filled_shells": {"Ga 4s": {"electrons_per_atom": 0.5, "centre_eV": -5.77, "lower_mark_eV": -7.1, "upper_mark_eV": -4.0}, "Ga 4p": {"electrons_per_atom": 0.7, "centre_eV": -3.54, "lower_mark_eV": -5.4, "upper_mark_eV": -1.9}, "Sn 5s": {"electrons_per_atom": 0.7, "centre_eV": -6.72, "lower_mark_eV": -8.4, "upper_mark_eV": -3.8}, "Sn 5p": {"electrons_per_atom": 0.9, "centre_eV": -4.05, "lower_mark_eV": -6.5, "upper_mark_eV": -2.2}, "Sb 5s": {"electrons_per_atom": 0.7, "centre_eV": -7.85, "lower_mark_eV": -8.6, "upper_mark_eV": -5.5}, "Sb 5p": {"electrons_per_atom": 1.1, "centre_eV": -4.39, "lower_mark_eV": -6.1, "upper_mark_eV": -2.5}, "O 2p": {"electrons_per_atom": 5.0, "centre_eV": -2.38, "lower_mark_eV": -5.9, "upper_mark_eV": -0.3}}, "shares_within_0.3_eV_of_the_valence_band_top_percent": {"O 2p": 98, "the rest": 1}, "shares_within_0.3_eV_of_the_conduction_band_bottom_percent": {"Sn 5s": 31, "Sb 5s": 16, "O 2p": 12, "Ga 4s": 12, "Sn 5p": 1, "the rest": 28}, "shares_of_the_highest_filled_state_percent": {"O 2p": 98, "the rest": 1}, "shares_of_the_lowest_empty_state_percent": {"Sn 5s": 33, "Sb 5s": 17, "Ga 4s": 13, "O 2p": 7, "the rest": 30}}, "structure": {"cell": {"a": 5.071, "c": 8.902}, "sites": [["Ga", "2c", "1/3", "2/3", 0.25], ["Sn", "2b", 0, 0, 0], ["Sb", "2d", "2/3", "1/3", 0.25], ["O", "12i", 0.0008, 0.3435, 0.1304]], "relaxed_in": "r²SCAN", "starting_structure": "a calculated one from the Alexandria database"}, "ground_state": {"method": "r²SCAN", "program": "our DFT code", "energy_above_hull_meV_per_atom": 50, "magnetic_order": "none"}, "run_times": {"this_property": ["Our DFT code, r²SCAN single point with density of states (18 atoms, 108 k-points, 1,183-point k-mesh for the density of states): 16 s on 16 vCPUs (AMD EPYC)."]}}